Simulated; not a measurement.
{"formula": "CaMgGe2O6", "space_group": "C2/c", "property": "band gap under pressure", "method": {"name": "r²SCAN, from cells of slightly less and more volume with the shape and atoms relaxed, at 0 K", "program": "dft", "known_error": "In our tests of r²SCAN on nine mostly stiff crystals without moments, the gap's dE/d ln V was on average 1.0 eV from the measured one and its dE/dP 7 meV per GPa, though a soft crystal's error per GPa can be many times that."}, "notes": ["The remaining notes are on the crystal's structure and ground state.", "A crystal with this formula and space group has been made, but this one began from another, predicted structure, and needn't have the same arrangement of atoms.", "The gap in r²SCAN is typically 20 to 30% too narrow, by our tests."], "caution": "Some of these results are doubtful; see the notes after them.", "structure": {"cell": {"a": 9.822, "b": 9.624, "c": 5.257, "beta": 99.75}, "sites": [["Ca", "4e", 0, 0.0988, 0.25], ["Mg", "4e", 0, 0.7221, 0.25], ["Ge", "8f", 0.1973, 0.4098, 0.2764], ["O", "8f", 0.1113, 0.2781, 0.1023], ["O", "8f", 0.1238, 0.1036, 0.6614], ["O", "8f", 0.1467, 0.4329, 0.5918]], "relaxed_in": "r²SCAN", "starting_structure": "a calculated one from the Alexandria database"}, "values": {"gap_slope_with_pressure_meV_per_GPa": null, "gap_slope_with_log_volume_eV": null, "least_direct_gap_slope_with_log_volume_eV": null, "hydrostatic_bulk_modulus_GPa": 90.4}, "ground_state": {"method": "r²SCAN", "program": "dft", "energy_above_hull_meV_per_atom": 70, "band_gap_eV": 3.43, "magnetic_order": "none"}, "notes_on_the_results": {"notes": ["With 2% less and more volume (steps of 0.02 in ln V), and the shape and atoms relaxed, the pressure changes by +2.03 and −1.58 GPa, which is a bulk modulus of 90.4 GPa. Each 1% of volume changes a by 0.40%, b by 0.38% and c by 0.32%, and the angles too.", "The r²SCAN gap changes by +21 meV when squeezed and by −4 meV when stretched. Those make no single slope. The squeezed side alone gives a dE/d ln V of −1.06 eV and the stretched side −0.21, and neither counts as a result.", "The least direct gap changes by +17 meV when squeezed and by +2 meV when stretched. Those make no single slope. The squeezed side alone gives a dE/d ln V of −0.86 eV and the stretched side 0.09, and neither counts as a result.", "The remaining notes are on the crystal's structure and ground state.", "The crystal lies 70 meV per atom above another structure of this formula, one from OQMD in space group C2/c too but with its atoms arranged differently."]}, "run_times": {"this_property": ["r²SCAN relaxation in a fixed cell, 9 runs (20 atoms, 180 k-points): from 18 s to 37 s (both of those: 5 steps) on 16 vCPUs (AMD EPYC), summing to 3.4 min.", "r²SCAN single point with band energies, 3 runs (20 atoms, 40 k-points): from 8 s (bands at 58 k-points) to 11 s (bands at 60 k-points) on 16 vCPUs (AMD EPYC), summing to 27 s.", "Together these used 62 vCPU-minutes."]}}